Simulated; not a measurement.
{"formula": "Ba2GeTe2S2", "space_group": "P2_1/m", "property": "surface energy and band edges", "of": {"face": "(1 0 -4)", "termination": "Ba0.5Te0.5 (out of Ba2GeTe2S2), with half a plane of Ba2GeTe2S2 at 2.27 Å, Ba1.5GeTe1.5S2 (out of Ba2GeTe2S2) at 4.56 Å and Ba2GeTe2S2 at 6.84 Å beneath it as cut"}, "method": {"name": "r²SCAN+rVV10 on a slab, with HSE06 for the band edges that are marked so", "program": "dft", "known_error": "In our tests on ten faces, ionisation energies were on average 0.4 eV off in HSE06 and 0.8 in r²SCAN, and up to 1.1 and 1.7 too low (MgO), and seven faces' affinities 0.3 and 0.4 eV off on average, and up to 0.9 and 1.2; the surface energy is untested."}, "notes": ["The cut isn't flat, but goes round some atoms.", "The cut breaks 8.2 Ba–S (3.24 to 3.28 Å) and 4.1 Ba–Te (3.61 Å) bonds per nm², for the two new faces together.", "The slab is bare and stoichiometric. A learned potential (PET-OMat) chose its cut and starting positions, from which r²SCAN+rVV10 relaxed it, with its middle held. A reconstruction may have been missed.", "The remaining notes are on the crystal's structure and ground state.", "Without spin–orbit coupling, a narrow gap in r²SCAN+rVV10 of a compound of Sb, Te, Hg or Tl can be too wide as well as too narrow.", "With spin–orbit coupling a gap in r²SCAN+rVV10 is usually too narrow, so it needn't be nearer the real one than the gap without."], "structure": {"cell": {"a": 7.319, "b": 7.034, "c": 9.111, "beta": 108.2}, "sites": [["Ba", "2e", 0.2117, 0.25, 0.0529], ["Ba", "2e", 0.2097, 0.25, 0.5521], ["Ge", "2e", 0.7841, 0.25, 0.1963], ["Te", "2e", 0.6121, 0.25, 0.4032], ["Te", "2e", 0.6139, 0.25, 0.9036], ["S", "4f", 0.0144, 0.504, 0.7519]], "relaxed_in": "r²SCAN+rVV10", "starting_structure": "a calculated one from the Open Quantum Materials Database", "slab": {"atoms": 112, "thickness_A": 18.2, "surface_cell": {"a": 7.03, "b": 27.81, "gamma": 90.0}}}, "values": {"surface_energy_J_per_m2": 0.5, "ionisation_energy_eV": 3.52, "electron_affinity_eV": 2.37, "ionisation_energy_hse06_eV": 3.73, "electron_affinity_hse06_eV": 2.12, "gap_at_face_eV": 1.15, "tensile_surface_stress_averaged_over_directions_N_per_m": 0.2, "outer_atoms_move_out_from_slab_middle_A": {"Te": 0.04, "Ba": -0.31}}, "ground_state": {"method": "r²SCAN+rVV10", "program": "dft", "energy_above_hull_meV_per_atom": 0, "magnetic_order": "none"}, "notes_on_the_results": {"notes": ["The values leave out spin–orbit coupling, which takes the crystal's gap from 1.15 to 1.05 eV, and can move both band edges."]}, "run_times": {"this_property": ["The learned potential PET-OMat, first guess at the structure, which DFT may not use (14 atoms): 14 s on 4 vCPUs (AMD EPYC).", "The learned potential PET-OMat, screening and relaxations of candidate slabs, 3 runs (at most 128 atoms): from 44 s (1 face) to 4.6 min (13 faces) on 16 vCPUs (AMD EPYC), summing to 6.4 min.", "r²SCAN+rVV10 relaxation in a fixed cell, 6 runs (cell with vacuum): from 25 s (28 atoms, 9 k-points, 5 steps) to 2.2 min (112 atoms, 3 k-points, 6 steps) on 16 vCPUs (AMD EPYC), summing to 5.9 min.", "r²SCAN+rVV10 single point, 7 runs (cell with vacuum): from 16 s (28 atoms, 9 k-points) to 78 s (112 atoms, 3 k-points) on 16 vCPUs (AMD EPYC), summing to 3.9 min.", "r²SCAN+rVV10 single point, 2 runs (28 atoms, 4 k-points, cell with vacuum): 27 to 35 s each on 4 vCPUs.", "r²SCAN+rVV10 single point, 3 runs (14 atoms): from 9 s (3×3×3 k-mesh) to 24 s (33 k-points) on 4 vCPUs (Intel Xeon), summing to 49 s.", "r²SCAN+rVV10 single point with band energies, 3 runs (cell with vacuum): from 42 s (42 atoms, 9 k-points, bands at 16 k-points) to 3.7 min (112 atoms, 3 k-points, bands at 10 k-points) on 16 vCPUs (AMD EPYC), summing to 5.1 min.", "r²SCAN+rVV10 single point with band energies, 2 runs (14 atoms, bands at 1 k-point): 13 s (3×3×3 k-mesh) and 16 s (36 k-points) on 4 vCPUs (AMD EPYC).", "HSE06 single point with band energies (14 atoms, 36 k-points, bands at 2 k-points): 25 s on 32 vCPUs (AMD EPYC).", "HSE06 single point, 3 runs (cell with vacuum): from 46 s (28 atoms, 4 k-points) to 3.5 min (70 atoms, 2 k-points) on 16 vCPUs (AMD EPYC), summing to 5.2 min.", "Together these used 7.5 vCPU-hours.", "These runs were for 3 cuts of its faces together."]}}